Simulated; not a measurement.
{"material": "amorphous SiO₂/largely crystalline HfO₂ with an oxide layer of 75% Pr and 25% Ba", "family": "dipole layers between amorphous silica and largely crystalline hafnia", "design": {"dopant": "Ba", "codopant": "Pr", "share": 75}, "added_cations_1e14_per_cm2": {"Ba": 1.81, "Pr": 5.44}, "method": "Learned potentials made this structure. NEP89 quenched the two films, and PET-MAD relaxed them, and then, with every mass set to 25 u, melted the middle of the stack at 5000 K, held it at 3200 K for 4.5 ps, cooled it to 1400 K in 9 ps and then to 100 K, and relaxed it. r²SCAN in our DFT code at 500 eV (PAW, Γ point, dipole correction) then relaxed it for up to 12 steps, towards 0.12 eV/Å. Atoms tagged 0 stayed where the potentials put them, and those tagged 2 moved as one body. The undoped stacks' and crystalline oxides' values were calculated beforehand in our DFT code, with the same PAW files. A threshold shift is the vacuum step of a blank, which is the same stack with a layer of HfO₂, less this stack's. The learned potential is poor for open 4f shells, so it melted La in place of Pr, and only the DFT relaxation tells the two apart. There Pr is trivalent, with its 4f electrons held in the core, so their levels are left out of the gap.", "check_against_measurements": "This method missed its check: for six elements, differences between mean shifts were 0.32 V off, where 0.25 was allowed and predicting no change gives 0.44. That supports a large change's direction, and not its size. The other quantities are unchecked. No measured shift was compared for Ba. No measured shift was compared for Pr.", "limits": "There is no silicon channel, gate metal or fixed charge, and the layer was put at the interface by hand. The potentials have no explicit long-range electrostatics. PET-MAD's energies favour large dipoles more than r²SCAN's do, so it probably exaggerates differences between layers. The slab's free faces can set its gap. The melt's height is fixed by an assumed volume for each oxide, which the added thickness mostly repeats.", "note": "This is one small glass. Its step scatters from glass to glass by 0.6 to 1.2 V, depending on the layer, so only the mean of many is a prediction. A state's shares are as our DFT code divides it among the atoms, and another division would give other shares.", "caution": "Some of these results are doubtful; see the notes after them.", "zero_of_the_shifts": "The blank only adds HfO₂ to HfO₂, which should shift nothing, yet its vacuum step lies 0.26 ± 0.05 V from that of the stack with no layer, for an unknown cause. So the zero of these shifts is unsure by about that much, and those from the blank were mostly more negative than the measured ones.", "threshold_shift_of_all_cells_V": {"mean": -0.905, "standard_error": 0.081, "cells": 128, "mean_from_the_stack_with_no_layer": -0.641}, "r2SCAN": {"vacuum_step_hafnia_less_silica_eV": -0.292, "slab_gap_eV": 3.888, "highest_filled_state_shares": {"O": 0.95, "Si": 0.0, "Hf": 0.05, "Pr": 0.0, "Ba": 0.0}, "lowest_empty_state_shares": {"O": 0.69, "Si": 0.21, "Hf": 0.01, "Pr": 0.07, "Ba": 0.02}, "threshold_shift_V": -1.325, "largest_force_left_eV_per_angstrom": 0.589, "dopants": {"Ba": {"effective_coordination_number": 6.78, "oxygen_bond_angstrom": 2.762, "share_of_its_oxygens_on_Si": 0.75, "share_of_its_oxygens_on_Hf": 0.31}, "Pr": {"effective_coordination_number": 5.79, "oxygen_bond_angstrom": 2.433, "share_of_its_oxygens_on_Si": 0.61, "share_of_its_oxygens_on_Hf": 0.5}}, "Si_O_Si_bridges": 39, "oxygens_on_one_Si": 17, "O_O_bonds": 0}, "structure_from_the_learned_potentials": {"cell_angstrom": [10.5, 10.5, 29.0], "elements": "O O O O Si O Si O O O O O Si O O Si Si Si O Si Si O O O Si O Si O O Si O O O Si O O O O O Si Si O O Si O O O O O Si Si O O O O O O Si Si O Si O O O Si Si O O Si O O Si O O Hf Hf O O O O O O O O O Hf Hf O Hf O Hf Hf Hf Hf O O Hf O Hf O O O O O O O O Hf Hf O Hf Hf Hf O O O Hf O O O O O O Hf O Hf O O O O O O Hf Hf O O O Hf O O O O Hf Hf O O O O O Pr Ba O O Pr O O Ba Pr Pr O Pr Pr O", "tags": "1011000011011110101110010000111011011111000100010111010000001110010100101121121211222112121112222122121112122222112222212112111112122121111222121111111111111111111", "positions_angstrom": [[6.083, 5.434, 15.141], [8.443, 6.073, 7.685], [8.676, 5.017, 14.416], [4.487, 1.168, 9.752], [9.724, 2.888, 8.167], [2.887, 0.908, 7.871], [4.263, 3.494, 6.839], [10.034, 6.24, 5.675], [0.769, 9.188, 10.02], [9.962, 0.234, 11.844], [4.219, 4.968, 6.172], [8.989, 6.127, 10.421], [3.202, 1.939, 9.155], [2.307, 5.509, 10.162], [9.954, 8.1, 15.035], [7.697, 0.242, 5.696], [3.655, 10.43, 12.592], [8.454, 5.959, 6.052], [0.458, 3.769, 13.747], [4.406, 2.089, 14.816], [4.371, 8.003, 14.328], [3.634, 6.554, 8.034], [2.22, 6.694, 5.87], [2.3, 0.017, 11.693], [1.938, 1.7, 6.785], [7.77, 4.581, 5.462], [6.352, 8.117, 5.956], [4.83, 7.526, 5.812], [8.64, 7.902, 12.824], [5.764, 0.577, 10.424], [7.562, 4.093, 9.558], [3.028, 2.708, 6.083], [8.896, 8.854, 8.91], [8.678, 5.313, 9.121], [8.655, 2.882, 6.979], [8.799, 3.26, 11.786], [3.936, 6.422, 14.069], [5.947, 8.15, 13.924], [2.092, 2.463, 10.176], [8.091, 2.771, 10.44], [7.491, 9.409, 8.339], [9.236, 10.458, 5.253], [0.541, 7.594, 7.77], [0.778, 9.852, 11.54], [6.641, 9.567, 5.224], [3.904, 3.24, 8.431], [10.012, 4.357, 8.801], [6.614, 9.909, 9.67], [6.643, 8.289, 7.539], [3.681, 5.953, 9.544], [10.285, 5.162, 14.34], [5.005, 6.042, 10.322], [7.672, 0.173, 7.33], [0.749, 8.712, 12.722], [0.144, 10.117, 7.538], [0.609, 8.67, 5.369], [5.844, 3.1, 6.668], [0.024, 8.908, 8.618], [0.727, 7.261, 6.17], [7.322, 1.73, 5.144], [10.141, 7.78, 13.473], [3.54, 9.011, 13.337], [4.147, 3.672, 14.368], [1.306, 0.767, 5.613], [0.179, 10.134, 5.907], [4.513, 5.194, 15.028], [0.671, 2.4, 7.586], [0.229, 6.261, 13.217], [3.73, 6.478, 6.436], [7.495, 7.1, 5.41], [6.888, 1.698, 10.837], [7.357, 3.101, 6.051], [7.737, 5.222, 19.469], [2.777, 3.534, 18.19], [7.647, 7.104, 23.428], [1.391, 3.563, 19.776], [0.071, 8.902, 20.297], [8.795, 1.855, 23.856], [3.854, 8.469, 15.808], [9.121, 3.606, 22.043], [5.313, 1.778, 20.205], [5.419, 8.933, 19.729], [3.545, 5.351, 23.853], [1.147, 3.602, 21.85], [1.108, 8.854, 23.808], [1.633, 0.0, 19.802], [9.585, 1.666, 18.11], [8.796, 8.853, 23.856], [6.61, 3.588, 19.766], [6.396, 3.607, 21.843], [4.496, 8.761, 17.805], [4.03, 1.844, 18.438], [1.656, 7.202, 19.785], [7.648, 3.605, 23.429], [3.551, 8.858, 23.852], [6.355, 8.856, 23.797], [4.987, 8.857, 22.322], [5.936, 1.66, 14.972], [10.239, 8.855, 22.334], [3.55, 1.855, 23.852], [8.14, 0.194, 14.678], [3.866, 3.605, 22.035], [8.168, 7.384, 17.981], [6.264, 9.102, 16.57], [2.598, 8.868, 20.29], [3.871, 7.105, 22.043], [0.116, 1.716, 16.057], [4.986, 1.857, 22.322], [7.65, 0.103, 23.429], [1.106, 1.856, 23.81], [10.238, 1.856, 22.335], [2.4, 3.603, 23.432], [6.761, 0.156, 19.704], [0.047, 1.812, 20.116], [9.12, 7.108, 22.037], [6.35, 5.356, 23.8], [2.4, 7.105, 23.433], [6.397, 7.103, 21.841], [1.149, 7.108, 21.849], [2.585, 5.344, 19.867], [3.87, 0.108, 22.036], [0.083, 5.297, 20.15], [2.628, 1.788, 19.936], [2.405, 0.104, 23.434], [5.656, 0.606, 17.99], [4.049, 5.377, 18.427], [5.289, 5.428, 20.188], [7.875, 2.01, 19.497], [0.178, 3.419, 18.103], [1.103, 5.359, 23.801], [5.314, 3.578, 18.263], [8.793, 5.358, 23.852], [4.984, 5.354, 22.324], [6.956, 0.485, 16.362], [6.354, 1.858, 23.796], [0.344, 7.442, 18.228], [3.142, 7.288, 18.295], [6.737, 7.076, 19.61], [0.276, 10.431, 18.188], [9.123, 0.105, 22.043], [1.149, 0.104, 21.853], [6.398, 0.104, 21.843], [9.396, 8.86, 18.704], [10.234, 5.358, 22.328], [5.578, 6.846, 17.978], [8.226, 10.438, 18.008], [3.651, 5.18, 16.387], [3.655, 1.174, 13.647], [8.116, 2.227, 16.742], [0.754, 4.118, 11.15], [1.442, 9.764, 15.872], [0.331, 5.305, 15.856], [9.158, 2.02, 9.427], [9.596, 5.488, 18.016], [3.6, 1.83, 16.207], [5.171, 10.447, 11.836], [6.997, 5.82, 12.072], [8.934, 2.494, 14.574], [7.833, 9.968, 12.616], [7.882, 8.876, 20.063], [1.744, 3.439, 16.069], [7.393, 7.288, 15.614], [3.119, 10.38, 18.149]]}, "structure_after_r2SCAN": {"cell_angstrom": [10.5, 10.5, 29.0], "elements": "O O O O Si O Si O O O O O Si O O Si Si Si O Si Si O O O Si O Si O O Si O O O Si O O O O O Si Si O O Si O O O O O Si Si O O O O O O Si Si O Si O O O Si Si O O Si O O Si O O Hf Hf O O O O O O O O O Hf Hf O Hf O Hf Hf Hf Hf O O Hf O Hf O O O O O O O O Hf Hf O Hf Hf Hf O O O Hf O O O O O O Hf O Hf O O O O O O Hf Hf O O O Hf O O O O Hf Hf O O O O O Pr Ba O O Pr O O Ba Pr Pr O Pr Pr O", "tags": "1011000011011110101110010000111011011111000100010111010000001110010100101121121211222112121112222122121112122222112222212112111112122121111222121111111111111111111", "positions_angstrom": [[6.852, 5.114, 14.475], [8.443, 6.073, 7.685], [9.68, 4.507, 14.881], [4.591, 1.174, 9.724], [9.724, 2.888, 8.167], [2.887, 0.908, 7.871], [4.263, 3.494, 6.839], [10.034, 6.24, 5.675], [0.801, 9.176, 9.996], [10.215, 0.189, 11.986], [4.219, 4.968, 6.172], [9.056, 6.226, 10.343], [3.268, 1.908, 9.153], [2.444, 5.576, 10.216], [10.466, 7.487, 14.918], [7.697, 0.242, 5.696], [3.866, 10.146, 12.506], [8.454, 5.959, 6.052], [1.124, 3.448, 13.4], [5.218, 1.694, 14.361], [4.859, 7.658, 13.98], [3.634, 6.554, 8.034], [2.22, 6.694, 5.87], [2.478, -0.191, 11.693], [1.938, 1.7, 6.785], [7.77, 4.581, 5.462], [6.352, 8.117, 5.956], [4.83, 7.526, 5.812], [8.897, 7.535, 12.865], [5.867, 0.592, 10.413], [7.639, 4.093, 9.618], [3.028, 2.708, 6.083], [8.901, 8.844, 8.894], [8.716, 5.334, 9.116], [8.655, 2.882, 6.979], [9.031, 3.2, 11.746], [4.588, 6.044, 13.641], [6.365, 7.978, 13.48], [2.165, 2.375, 10.187], [8.199, 2.748, 10.463], [7.491, 9.409, 8.339], [9.236, 10.458, 5.253], [0.541, 7.594, 7.77], [0.926, 9.729, 11.55], [6.641, 9.567, 5.224], [3.904, 3.24, 8.431], [10.012, 4.357, 8.801], [6.694, 9.924, 9.658], [6.643, 8.289, 7.539], [3.769, 6.057, 9.556], [11.112, 4.801, 14.214], [5.149, 6.222, 10.22], [7.672, 0.173, 7.33], [0.933, 8.442, 12.574], [0.144, 10.117, 7.538], [0.609, 8.67, 5.369], [5.844, 3.1, 6.668], [0.024, 8.908, 8.618], [0.727, 7.261, 6.17], [7.322, 1.73, 5.144], [10.442, 7.385, 13.316], [3.833, 8.65, 13.121], [5.027, 3.265, 13.828], [1.306, 0.767, 5.613], [0.179, 10.134, 5.907], [5.291, 4.794, 14.527], [0.671, 2.4, 7.586], [0.545, 5.876, 12.938], [3.73, 6.478, 6.436], [7.495, 7.1, 5.41], [6.965, 1.717, 10.854], [7.357, 3.101, 6.051], [8.723, 4.83, 18.877], [3.654, 3.174, 17.741], [8.658, 6.743, 22.932], [2.266, 3.228, 19.274], [1.051, 8.521, 19.801], [9.806, 1.494, 23.36], [4.495, 8.025, 15.494], [10.132, 3.245, 21.547], [6.292, 1.445, 19.751], [6.366, 8.528, 19.281], [4.555, 4.99, 23.357], [2.158, 3.241, 21.354], [2.119, 8.493, 23.312], [2.556, -0.341, 19.292], [10.451, 1.307, 17.582], [9.807, 8.492, 23.36], [7.598, 3.241, 19.278], [7.406, 3.246, 21.347], [5.254, 8.426, 17.483], [4.966, 1.529, 18.048], [2.575, 6.806, 19.278], [8.658, 3.244, 22.933], [4.561, 8.497, 23.356], [7.365, 8.495, 23.301], [5.997, 8.496, 21.827], [6.658, 0.943, 14.16], [11.249, 8.494, 21.838], [4.56, 1.494, 23.356], [8.915, -0.404, 14.436], [4.877, 3.244, 21.539], [9.061, 7.032, 17.522], [6.904, 8.774, 16.172], [3.584, 8.508, 19.642], [4.882, 6.744, 21.547], [0.972, 1.258, 15.569], [5.997, 1.496, 21.826], [8.661, -0.258, 22.933], [2.116, 1.495, 23.315], [11.249, 1.495, 21.839], [3.411, 3.242, 22.937], [7.708, -0.22, 19.245], [0.984, 1.477, 19.607], [10.13, 6.747, 21.542], [7.36, 4.995, 23.304], [3.411, 6.744, 22.937], [7.408, 6.742, 21.345], [2.16, 6.747, 21.353], [3.561, 4.96, 19.444], [4.88, -0.254, 21.54], [1.056, 4.976, 19.594], [3.557, 1.435, 19.508], [3.415, -0.257, 22.938], [6.528, 0.236, 17.63], [4.977, 4.97, 17.969], [6.291, 5.068, 19.697], [8.818, 1.628, 18.976], [1.043, 3.054, 17.543], [2.113, 4.998, 23.305], [6.252, 3.221, 17.822], [9.803, 4.996, 23.356], [5.994, 4.993, 21.829], [7.716, 0.129, 15.966], [7.365, 1.497, 23.3], [1.282, 7.147, 17.686], [4.038, 6.825, 17.813], [7.682, 6.675, 19.115], [1.119, 10.089, 17.741], [10.133, -0.256, 21.547], [2.159, -0.257, 21.357], [7.408, -0.257, 21.347], [10.296, 8.499, 18.25], [11.245, 4.997, 21.832], [6.499, 6.447, 17.473], [9.071, 10.026, 17.508], [4.575, 4.714, 15.936], [3.969, 0.846, 13.603], [8.897, 1.794, 16.212], [0.904, 4.115, 11.067], [2.067, 9.074, 15.52], [1.653, 5.051, 15.398], [9.175, 1.975, 9.389], [10.561, 5.194, 17.351], [4.753, 1.662, 15.894], [5.321, 10.286, 11.719], [7.043, 5.738, 11.888], [9.834, 1.906, 14.062], [7.891, 9.609, 12.568], [8.837, 8.505, 19.626], [2.641, 2.942, 15.648], [8.002, 6.94, 15.369], [3.966, 10.1, 17.624]]}, "notes_on_the_results": {"known_limit": "Where our DFT code holds a lanthanide's 4f shell in the core, it uses pslibrary's PAW files with an added f projector. That projector was set by agreement with VASP, so a repeat in VASP isn't wholly independent. "}, "run_times": ["melt and quench of 2 cells with the learned potential PET-MAD, 64 runs (163 atoms): 4,009 to 5,451 s each on 4 vCPUs (AMD EPYC).", "r²SCAN relaxation in our DFT code, 128 runs (163 atoms): 138 to 1,197 s each on 16 vCPUs (AMD EPYC, Intel Xeon).", "HSE06 single point in our DFT code, 4 runs (163 atoms): 580 to 788 s each on 16 vCPUs (AMD EPYC)."]}